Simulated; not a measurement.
{"formula": "K2Na3P3O10", "space_group": "C2/c", "property": "large polarons", "method": {"name": "r²SCAN, by Fröhlich's model and Feynman's solution of it, from the band masses, the Born charges and the vibrations at Γ", "program": "dft", "known_error": "In our tests on six simple semiconductors and halides, the electrons' coupling lay within 20% of the value that follows from measurements in five (listed by Devreese, arXiv:cond-mat/0004497) and was half of it in CuCl (whose measured phonon we took from memory), and holes, edges of d or f bands and compounds of Pb, Bi or Po weren't tested."}, "notes": ["Masses are in electron masses, at the polar phonons' energy from each band edge, and α is the Fröhlich coupling. The model leaves out short-range forces, which can trap a carrier whatever its α.", "The remaining notes are on the crystal's structure and ground state.", "The gap in r²SCAN is typically 20 to 30% too narrow, by our tests."], "caution": "Some of these results are doubtful; see the notes after them.", "values": {"electron_frohlich_coupling": 3.96, "electron_polaron_binding_meV": 190, "electron_polaron_mass_m_e": 1.4, "hole_frohlich_coupling": 11.0, "hole_polaron_binding_meV": null, "hole_polaron_mass_m_e": null, "mean_longitudinal_polar_phonon_meV": 45}, "structure": {"cell": {"a": 9.813, "b": 5.587, "c": 18.608, "beta": 96.16}, "sites": [["K", "8f", 0.0946, 0.2235, 0.5774], ["Na", "4c", 0.25, 0.25, 0], ["Na", "8f", 0.2193, 0.1885, 0.8297], ["P", "4e", 0, 0.4044, 0.25], ["P", "8f", 0.0677, 0.2743, 0.399], ["O", "8f", 0.0457, 0.211, 0.3116], ["O", "8f", 0.0749, 0.2817, 0.0768], ["O", "8f", 0.1218, 0.4562, 0.7308], ["O", "8f", 0.1429, 0.4888, 0.9054], ["O", "8f", 0.1516, 0.062, 0.4288]], "relaxed_in": "r²SCAN", "starting_structure": "a measured one from the Crystallography Open Database"}, "ground_state": {"method": "r²SCAN", "program": "dft", "energy_above_hull_meV_per_atom": 0, "magnetic_order": "none"}, "notes_on_the_results": {"notes": ["ε∞ is 2.25 and ε₀ is 6.24, and 1/ε∞ − 1/ε₀, as a mean over directions, is 0.282. The longitudinal polar modes that screen most lie between 18 and 148 meV. One mean stands for them only roughly.", "Electrons, at Γ: the conductivity mass is 0.56, and α uses ⟨√m⟩² = 0.56. Summed over the polar modes, α is 3.96, and with a mean phonon of 45 meV the length √(ħ/2mω) is 12.2 Å. The polaron is bound by 190 meV, and its mass is 1.4.", "Holes, at Γ: the conductivity mass is 3.1, and α uses ⟨√m⟩² = 4.2, over 2 bands. Summed over the polar modes, α is 10.99, and with a mean phonon of 45 meV the length √(ħ/2mω) is 4.5 Å. The polaron is bound by 713 meV, and its mass is 2900. With the band's anisotropy, the coupling is taken to add to the polaron's mass as α = 15.51 would in a round band. The bands' mixing, which is left out, would make the polaron heavier. By direction and band, the masses run from about 2.0 to 81 or more, so one mass stands for them only roughly. The polaron's binding and mass count as no value, since so strongly coupled a carrier may well trap itself and hop, which a large polaron's model doesn't describe."]}, "run_times": {"this_property": ["r²SCAN DFPT Γ-point phonons, permittivity and Born charges with their ground state (36 atoms, 24 k-points, further k-points of its own for the field's response): 3.3 min on 16 vCPUs (Intel Xeon).", "r²SCAN single point with band energies (36 atoms, 24 k-points, bands at 105 k-points): 45 s on 16 vCPUs (Intel Xeon).", "Together these used 65 vCPU-minutes."]}}